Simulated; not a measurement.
{"material": "amorphous Ge₃₁As₁₂Te₄₇Se₁₀", "family": "infrared chalcogenide glasses", "design": {"base": "Te", "second": "As", "second_percent": 12, "third": "Se", "third_percent": 10, "fourth": "Ge", "fourth_percent": 31}, "nominal_atomic_percent": {"As": 12.0, "Ge": 31.0, "Se": 10.0, "Te": 47.0}, "method": "A learned potential (a NEP) cooled 6 melts of about 100 atoms (starting temperature 1200 K) at 0.7 K/ps, under 0.3 GPa, and another, PET-MAD, annealed them. r²SCAN+rVV10 then relaxed each glass's atoms and volume at 0 K. The melts were cooled under a load, which was chosen to bring six trial glasses near their measured densities. So fast a quench leaves more disorder than a real glass has, and the composition may really crystallise or unmix. VASP then calculated the cells in r²SCAN+rVV10 at one k-point, without spin. A cell counts as relaxed if no force is over 0.15 eV/Å. A learned potential proposes how the ions follow a strain or a field, and directions in which it slides are pinned. That can leave one cell's modulus a fifth too high. The moduli are Voigt's averages, an upper bound. Neighbours are counted within 0.4 Å of the sum of their covalent radii but not across four-membered rings, and their means are over the atoms. The mean bond length averages each kind of bond's median. The formation energy is from the elements' crystals and molecules, whose runs had their own cutoff and k-meshes, with no correction. The electrons' responses are plain r²SCAN's. The spectrum is of independent electrons on a finer mesh, with the empty bands raised by HSE06's shift. Tauc's line is fitted where α is 100,000 to 400,000 per cm. The index is at 1550 nm, from that spectrum alone. The index leaves out the defects' absorption, below the Tauc gap or under 0.25 eV in r²SCAN. A nearly gapless cell's index can be a fifth from the others'.", "check_against_measurements": {"summary": "Against measurements on chalcogenide films and glasses, this method's mean error, and its root-mean-square error in a change, were: density 3% low and 4% (32 cases, and 1 with no value); Young's modulus 14% low and 20% (32 cases); index 7% high and 11% (18 cases); dielectric constant κ 4% high and 24% (8 cases, and 2 with no value); Tauc gap 22% low and 29% (27 cases). Over amorphous materials of all sorts, they were 1% high and 2% for 50 bond lengths, and 1% high and 13% for 53 coordination numbers. Between like materials the Tauc gap did no better than predicting no change. There were too few cases to judge dielectric constant κ. No formation energy or thermal conductivity was compared.", "properties": {"density": {"bar": "met", "least_change_taken_as_resolved": "10%"}, "Young's modulus": {"bar": "missed, with an error in a change of 20%, against a bar of 13% and 44% for predicting no change", "least_change_taken_as_resolved": "22%"}, "refractive index": {"bar": "missed, with an error in a change of 11%, against a bar of 3.5% and 22% for predicting no change", "least_change_taken_as_resolved": "13%"}, "mean bond length": {"bar": "missed, with an error in a change of 2.7% among films, against a bar of 2% and 22% for predicting no change", "least_change_taken_as_resolved": "4%"}, "mean coordination number": {"bar": "missed, with an error in a change of 13% (15% among films), against a bar of 10% and 69% for predicting no change", "least_change_taken_as_resolved": "17%"}}, "failed": {"Tauc gap, between like materials": "an error in a change of 29%, against a bar of 9% and 24% for predicting no change"}}, "remarks": ["Tauc's line is fitted to the cells' mean r²SCAN spectrum of independent electrons, raised by that much, where α is 100,000 to 400,000 cm⁻¹."], "density_g_per_cm3": {"mean": 5.167, "standard_error": 0.034, "cells": 6}, "youngs_modulus_gpa": {"mean": 22.326, "standard_error": 0.655, "cells": 6}, "refractive_index": {"mean": 4.009, "standard_error": 0.142, "cells": 4}, "static_dielectric_constant": {"mean": 16.721, "standard_error": 0.482, "cells": 2}, "tauc_gap_ev": {"mean": 0.643, "standard_error": 0.065, "cells": 4}, "mean_coordination": {"mean": 2.743, "standard_error": 0.008, "cells": 6}, "mean_bond_length_angstrom": {"mean": 2.597, "standard_error": 0.005, "cells": 6}, "formation_energy_ev_per_atom": {"mean": 0.025, "standard_error": 0.003, "cells": 6}, "reuss_lower_bound_on_youngs_modulus_gpa": 18.78, "neighbours": {"As": {"As": {"number": 0.528, "median_distance_angstrom": 2.494}, "Ge": {"number": 0.958, "median_distance_angstrom": 2.494}, "Se": {"number": 0.208, "median_distance_angstrom": 2.417}, "Te": {"number": 1.306, "median_distance_angstrom": 2.652}}, "Ge": {"As": {"number": 0.371, "median_distance_angstrom": 2.494}, "Ge": {"number": 0.312, "median_distance_angstrom": 2.515}, "Se": {"number": 0.586, "median_distance_angstrom": 2.41}, "Te": {"number": 2.425, "median_distance_angstrom": 2.641}}, "Se": {"As": {"number": 0.25, "median_distance_angstrom": 2.417}, "Ge": {"number": 1.817, "median_distance_angstrom": 2.41}}, "Te": {"As": {"number": 0.333, "median_distance_angstrom": 2.652}, "Ge": {"number": 1.599, "median_distance_angstrom": 2.641}, "Te": {"number": 0.262, "median_distance_angstrom": 2.843}}}, "spectrum": {"note": "Near and below the gap it includes the defect states that so fast a quench leaves.", "photon_energy_ev": [0.1, 0.6, 1.1, 1.6, 2.1, 2.6, 3.1, 3.6], "epsilon_2": [0.0, 1.828, 5.04, 8.699, 11.004, 12.03, 12.29, 12.189]}, "notes_on_the_results": {"remarks": ["Cell 1 gave no response to a field. Its gap in r²SCAN is under 0.25 eV, which is too narrow for a finite field.", "Cell 4 gave no response to a field. Its ε∞ was very uneven or far too large, as a level in the gap can make it, and is left out.", "HSE06's highest filled and lowest empty levels at Γ, which may be a defect's, lie 0.51, 1.02, 0.78, 0.79 eV apart in the cells. It puts the six levels on each side of the gap 0.34 eV further apart, on average, than r²SCAN does.", "The cells' own indices are 4.317, 3.744, 3.793, 4.177, and those cells' mean density is 5.153 g/cm³.", "These cells' mean spectrum absorbs at the index's wavelength (α is about 20,000 cm⁻¹), so that figure is the real part."]}, "run_times": ["melt and quench on a learned NEP in LAMMPS, and an anneal on PET-MAD-S 1.6, 6 runs (100 atoms): 987 to 1,031 s each on 4 vCPUs (AMD EPYC).", "r²SCAN+rVV10 relaxation in VASP, 6 runs (100 atoms): 423 to 1,277 s each on 16 vCPUs (AMD EPYC, Intel Xeon).", "r²SCAN response to a field in VASP, with no result: 162 s on 16 vCPUs (AMD EPYC).", "r²SCAN+rVV10 elastic constants in VASP, 6 runs (100 atoms): 854 to 1,339 s each on 16 vCPUs (AMD EPYC, Intel Xeon).", "HSE06 levels in VASP, 4 runs (100 atoms): 171 to 269 s each on 16 vCPUs (AMD EPYC).", "r²SCAN optical spectrum in VASP, 4 runs (100 atoms): 459 to 985 s each on 16 vCPUs (AMD EPYC).", "r²SCAN response to a field in VASP, 3 runs (100 atoms): 1,473 to 3,266 s each on 16 vCPUs (AMD EPYC, Intel Xeon).", "r²SCAN+rVV10 force constants in VASP, 3 runs (100 atoms): 476 to 681 s each on 16 vCPUs (AMD EPYC)."]}